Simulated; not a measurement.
{"series": "Ions by the loss of Me from MMe2(NH2)2, in the gas", "what_changes": "the central atom, M", "about": "These values are gathered from the members' own records, and the series may have further members that aren't given here. A pair of members is compared in the methods that have both. The methods disagree on it if two put it in opposite orders, each by more than any stated margin, and it's otherwise too close to tell if one is within that margin. Signs are counted likewise. A percentage is null where the mean size is within the margin. Agreement between methods doesn't show that they're right.", "quantities": [{"quantity": "the threshold at 0 K of dissociative attachment, with the electron on what is lost, in eV", "methods_and_checks": ["A threshold is the least energy that an electron has to bring for the parts at rest, with no barrier or resonance calculated, and a negative one means that the step gives out energy. Single points in PySCF, in a triple-zeta basis with diffuse functions (quadruple zeta for CCSD(T)), on ωB97X-D3(BJ) structures, with a shared spin–orbit shift and, unless the value is vertical, zero-point energy. A member may never have been made. Each ion has the lowest form that any start reached. Other isomers weren't searched for, and may lie lower. Thresholds of attachment aren't checked against measurements."], "members": [{"member": "e⁻ + SiMe2(NH2)2 → SiMe(NH2)2 + CH3⁻", "ωB97M-V": 3.98, "PBE0-D3(BJ)": 3.87, "r²SCAN-D4": 3.76, "B2GP-PLYP-D3(BJ)": 3.92, "CCSD(T)": 3.91}, {"member": "e⁻ + GeMe2(NH2)2 → GeMe(NH2)2 + CH3⁻", "ωB97M-V": 3.28, "PBE0-D3(BJ)": 3.29, "r²SCAN-D4": 3.13, "B2GP-PLYP-D3(BJ)": 3.34, "CCSD(T)": 3.34}, {"member": "e⁻ + SnMe2(NH2)2 → SnMe(NH2)2 + CH3⁻", "ωB97M-V": 2.8, "PBE0-D3(BJ)": 2.79, "r²SCAN-D4": 2.61, "B2GP-PLYP-D3(BJ)": 2.82, "CCSD(T)": 2.83}], "agreement": {"margin": 0.05, "all methods": {"on_each_member's_sign": {"agree": 3, "disagree": 0}, "on_each_pair's_order": {"agree": 3, "disagree": 0}}, "PBE0-D3(BJ) against ωB97M-V": {"on_each_member's_sign": {"agree": 3, "disagree": 0}, "on_each_pair's_order": {"agree": 3, "disagree": 0}, "mean_difference": -0.0367, "mean_absolute_difference_as_percent_of_the_mean_size": 1.3, "mean_absolute_difference_in_changes_between_members_as_percent_of_their_mean_size": 10.2}, "r²SCAN-D4 against ωB97M-V": {"on_each_member's_sign": {"agree": 3, "disagree": 0}, "on_each_pair's_order": {"agree": 3, "disagree": 0}, "mean_difference": -0.187, "mean_absolute_difference_as_percent_of_the_mean_size": 5.6, "mean_absolute_difference_in_changes_between_members_as_percent_of_their_mean_size": 5.9}, "B2GP-PLYP-D3(BJ) against ωB97M-V": {"on_each_member's_sign": {"agree": 3, "disagree": 0}, "on_each_pair's_order": {"agree": 3, "disagree": 0}, "mean_difference": 0.00667, "mean_absolute_difference_as_percent_of_the_mean_size": 1.4, "mean_absolute_difference_in_changes_between_members_as_percent_of_their_mean_size": 10.2}, "CCSD(T) against ωB97M-V": {"on_each_member's_sign": {"agree": 3, "disagree": 0}, "on_each_pair's_order": {"agree": 3, "disagree": 0}, "mean_difference": 0.00667, "mean_absolute_difference_as_percent_of_the_mean_size": 1.6, "mean_absolute_difference_in_changes_between_members_as_percent_of_their_mean_size": 11.0}}}, {"quantity": "the threshold at 0 K of dissociative ionisation, in eV", "methods_and_checks": ["A threshold is the least energy that an electron has to bring for the parts at rest, with no barrier or resonance calculated, and a negative one means that the step gives out energy. Single points in PySCF, in a triple-zeta basis with diffuse functions (quadruple zeta for CCSD(T)), on ωB97X-D3(BJ) structures, with a shared spin–orbit shift and, unless the value is vertical, zero-point energy. A member may never have been made. Each ion has the lowest form that any start reached. Other isomers weren't searched for, and may lie lower. The check that follows covers only the members that are marked as within it. On 16 measured thresholds of dissociative ionisation (of halomethanes, three hydrides and three carbonyls), ωB97M-V is off by a mean of 0.25 eV (2.1%), which passes the limit of 3% that was set beforehand, as do its trends."], "members": [{"member": "e⁻ + SiMe2(NH2)2 → SiMe(NH2)2⁺ + CH3 + 2 e⁻", "ωB97M-V": 9.32, "PBE0-D3(BJ)": 9.27, "r²SCAN-D4": 9.14, "B2GP-PLYP-D3(BJ)": 9.24, "CCSD(T)": 9.39}, {"member": "e⁻ + GeMe2(NH2)2 → GeMe(NH2)2⁺ + CH3 + 2 e⁻", "ωB97M-V": 9.18, "PBE0-D3(BJ)": 9.11, "r²SCAN-D4": 9.0, "B2GP-PLYP-D3(BJ)": 9.12, "CCSD(T)": 9.25}, {"member": "e⁻ + SnMe2(NH2)2 → SnMe(NH2)2⁺ + CH3 + 2 e⁻", "ωB97M-V": 9.14, "PBE0-D3(BJ)": 9.03, "r²SCAN-D4": 8.92, "B2GP-PLYP-D3(BJ)": 9.04, "CCSD(T)": 9.19}], "agreement": {"margin": 0.05, "all methods": {"on_each_member's_sign": {"agree": 3, "disagree": 0}, "on_each_pair's_order": {"agree": 2, "disagree": 0, "too_close_to_tell": 1}}, "PBE0-D3(BJ) against ωB97M-V": {"on_each_member's_sign": {"agree": 3, "disagree": 0}, "on_each_pair's_order": {"agree": 2, "disagree": 0, "too_close_to_tell": 1}, "mean_difference": -0.0767, "mean_absolute_difference_as_percent_of_the_mean_size": 0.8, "mean_absolute_difference_in_changes_between_members_as_percent_of_their_mean_size": 33.3}, "r²SCAN-D4 against ωB97M-V": {"on_each_member's_sign": {"agree": 3, "disagree": 0}, "on_each_pair's_order": {"agree": 2, "disagree": 0, "too_close_to_tell": 1}, "mean_difference": -0.193, "mean_absolute_difference_as_percent_of_the_mean_size": 2.1, "mean_absolute_difference_in_changes_between_members_as_percent_of_their_mean_size": 22.2}, "B2GP-PLYP-D3(BJ) against ωB97M-V": {"on_each_member's_sign": {"agree": 3, "disagree": 0}, "on_each_pair's_order": {"agree": 2, "disagree": 0, "too_close_to_tell": 1}, "mean_difference": -0.08, "mean_absolute_difference_as_percent_of_the_mean_size": 0.9, "mean_absolute_difference_in_changes_between_members_as_percent_of_their_mean_size": 22.2}, "CCSD(T) against ωB97M-V": {"on_each_member's_sign": {"agree": 3, "disagree": 0}, "on_each_pair's_order": {"agree": 2, "disagree": 0, "too_close_to_tell": 1}, "mean_difference": 0.0633, "mean_absolute_difference_as_percent_of_the_mean_size": 0.7, "mean_absolute_difference_in_changes_between_members_as_percent_of_their_mean_size": 11.1}}}, {"quantity": "the threshold at 0 K of dissociative attachment, with the electron on what remains, in eV", "methods_and_checks": ["A threshold is the least energy that an electron has to bring for the parts at rest, with no barrier or resonance calculated, and a negative one means that the step gives out energy. Single points in PySCF, in a triple-zeta basis with diffuse functions (quadruple zeta for CCSD(T)), on ωB97X-D3(BJ) structures, with a shared spin–orbit shift and, unless the value is vertical, zero-point energy. A member may never have been made. Each ion has the lowest form that any start reached. Other isomers weren't searched for, and may lie lower. Thresholds of attachment aren't checked against measurements."], "members": [{"member": "e⁻ + SiMe2(NH2)2 → SiMe(NH2)2⁻ + CH3", "ωB97M-V": 3.21, "PBE0-D3(BJ)": 3.18, "r²SCAN-D4": 3.06, "B2GP-PLYP-D3(BJ)": 3.2, "CCSD(T)": 3.15}, {"member": "e⁻ + GeMe2(NH2)2 → GeMe(NH2)2⁻ + CH3", "ωB97M-V": 1.93, "PBE0-D3(BJ)": 1.98, "r²SCAN-D4": 1.77, "B2GP-PLYP-D3(BJ)": 1.96, "CCSD(T)": 1.96}, {"member": "e⁻ + SnMe2(NH2)2 → SnMe(NH2)2⁻ + CH3", "ωB97M-V": 1.04, "PBE0-D3(BJ)": 1.04, "r²SCAN-D4": 0.8, "B2GP-PLYP-D3(BJ)": 0.96, "CCSD(T)": 1.0}], "agreement": {"margin": 0.05, "all methods": {"on_each_member's_sign": {"agree": 3, "disagree": 0}, "on_each_pair's_order": {"agree": 3, "disagree": 0}}, "PBE0-D3(BJ) against ωB97M-V": {"on_each_member's_sign": {"agree": 3, "disagree": 0}, "on_each_pair's_order": {"agree": 3, "disagree": 0}, "mean_difference": 0.00667, "mean_absolute_difference_as_percent_of_the_mean_size": 1.3, "mean_absolute_difference_in_changes_between_members_as_percent_of_their_mean_size": 3.7}, "r²SCAN-D4 against ωB97M-V": {"on_each_member's_sign": {"agree": 3, "disagree": 0}, "on_each_pair's_order": {"agree": 3, "disagree": 0}, "mean_difference": -0.183, "mean_absolute_difference_as_percent_of_the_mean_size": 8.9, "mean_absolute_difference_in_changes_between_members_as_percent_of_their_mean_size": 4.1}, "B2GP-PLYP-D3(BJ) against ωB97M-V": {"on_each_member's_sign": {"agree": 3, "disagree": 0}, "on_each_pair's_order": {"agree": 3, "disagree": 0}, "mean_difference": -0.02, "mean_absolute_difference_as_percent_of_the_mean_size": 1.9, "mean_absolute_difference_in_changes_between_members_as_percent_of_their_mean_size": 5.1}, "CCSD(T) against ωB97M-V": {"on_each_member's_sign": {"agree": 3, "disagree": 0}, "on_each_pair's_order": {"agree": 3, "disagree": 0}, "mean_difference": -0.0233, "mean_absolute_difference_as_percent_of_the_mean_size": 2.1, "mean_absolute_difference_in_changes_between_members_as_percent_of_their_mean_size": 4.1}}}]}